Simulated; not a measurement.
{"subject": "Segregation of Ru in place of Si to the coincidence interface of C54 TiSi2(001) with Ti-terminated TiN(111)", "series": ["Guests in place of Si at the coincidence interface of C54 TiSi2(001) with Ti-terminated TiN(111), in which the guest changes", "Ru in place of Si at the interfaces of TiSi2 (C54), in which the other material or the faces that meet changes"], "method": "Plane-wave PAW r²SCAN, at a cutoff of 510 eV, with no spin–orbit coupling, zero-point energy or entropy. The periodic cell has 259 sites and one guest for every 1.38 nm² of the interface, 12.6 Å from its images. Its size is fixed, and its second interface, whose atoms are held, is 13.0 Å away across the TiSi2. The learned potential PET-MAD proposed forms at the interface from 113 starts. r²SCAN relaxed 8 of those forms, mostly the likeliest to be lowest. The perfect crystal, in a cell of 96 sites, was searched likewise. Throughout, the perfect crystal included, the guest replaces one Si atom. It may prefer another sort of site, which isn't compared here. A guest beside a vacancy wasn't tried, and a large one may lie lower there. Nor was it tried on the sites of the TiN or inside that, where it may lie lower. Relaxations ran to 0.015 eV/Å, looser than the program's default, on 4 k-points with a Gaussian smearing of 0.25 eV. Each energy is a single point on 19 k-points, at a smearing of 0.15 eV, with a search for lower electronic states, extrapolated to no smearing. In those the program solves a few k-points and interpolates to the rest, which isn't its default, and the search's trials take a coarser mesh. The other cells' meshes are about as dense. The other methods are such single points on r²SCAN's lowest structures, scaled to their own volume of TiSi2: PBEsol (480 eV, lengths × 0.996) and RPBE (480 eV, lengths × 1.0114). Neighbours are an element's atoms up to 1.25 times as far as its nearest. A Bader charge is left out where the program warned that the basins are ill-defined. A segregation energy is a form's energy less that of the guest's lowest form in the perfect crystal, so a negative one means that the interface binds it. Whether the guest would dissolve or precipitate isn't tested.", "known_errors": "In our tests on 6 cases at interfaces, twice the area moved the lowest segregation energy by 0.04 eV on average (8% of the mean size, and at most 0.11 eV), and the change in the work of separation by 0.07 eV on average (8% of the mean size, and at most 0.18 eV). Harder searches on other potentials found a form over 0.05 eV lower, in the bulk or at the interface, in none of 20 random cases, and on the faces in 4 of 20. None of those tests had a compound wire or SiO2. ", "lab_check": "Too few measurements could be compared to pass or fail our segregation energies at interfaces. Against the only one, a loosely measured enthalpy at Al's interface with Al₂O₃, r²SCAN bound the guest too weakly, by 57% of the measured size.", "clean_interface": {"method": "r²SCAN", "surface_cells_of_wire_and_partner": [7, 19], "angle_between_their_shortest_lattice_vectors_deg": 4.2, "wire_strain_percent": 0, "partner_principal_strains_percent": [-3.1, -3.6], "wire_thickness_A": 13.0, "partner_thickness_A": 9.7, "wire_atoms_in_a_full_layer": 21, "wire_atoms_added_at_the_interface": 0, "wires_outer_layers": [{"atoms": 21, "spacing_from_the_partners_first_layer_A": 2.31}], "pairs_across_the_interface": {"Si-N": {"shortest_A": 3.43}, "Si-Ti": {"shortest_A": 2.47, "within_3.25_A": {"pairs_per_nm2": 26.2, "mean_A": 2.76}}, "Ti-N": {"shortest_A": 3.65}, "Ti-Ti": {"shortest_A": 2.58, "within_3.84_A": {"pairs_per_nm2": 21.8, "mean_A": 3.21}}}, "work_of_separation_J_m2": 3.96, "work_of_parting_one_layer_within_the_wire_J_m2": 2.94, "doubts": ["Some of these results are doubtful; see the notes after them."], "found_by": "learned potentials' searches over translations and the number of the wire's formula units, with the lowest forms relaxed in r²SCAN. The orientation and termination were chosen, and the interface was kept sharp.", "notes_on_the_results": {"doubts": ["It has an electronic state 0.27 eV a cell below the one in which it was relaxed."]}}, "doubts": ["Some of these results are doubtful; see the notes after them."], "in_the_perfect_crystal": [{"form": "in place of Si", "r²SCAN": {"site_without_the_guest": {"neighbours": "5 Si at a mean 2.66 Å and 5 Ti at a mean 2.67 Å", "Voronoi_volume_A3": 13.9}, "guest_to_neighbours_A": {"Ti": [2.53, 2.55, 2.55, 2.88, 2.88], "Si": [2.55, 2.55, 2.63, 2.63, 2.79, 2.99, 2.99]}, "guest_Voronoi_volume_A3": 13.6, "largest_move_of_the_host_A": 0.17, "guest_Bader_charge_e": -0.93, "guest_Hirshfeld_moment_muB": 0.0}, "PBEsol": {"guest_Hirshfeld_moment_muB": 0.0}, "RPBE": {"guest_Hirshfeld_moment_muB": 0.0}}], "at_the_interface": [{"form": "in place of Si, 1.3 Å from the plane", "such_places_per_nm2": 0.73, "r²SCAN": {"site_without_the_guest": {"neighbours": "4 Si at a mean 2.64 Å and 5 Ti at a mean 2.62 Å", "Voronoi_volume_A3": 14.0}, "guest_off_that_site_A": 1.24, "guest_to_neighbours_A": {"Si": [2.32, 2.43, 2.48, 2.49, 2.7], "Ti": [2.61, 2.68, 2.75, 2.97, 3.05, 3.19, 3.24]}, "guest_Voronoi_volume_A3": 13.6, "largest_move_of_the_host_A": 1.1, "guest_Hirshfeld_moment_muB": 0.0, "segregation_energy_eV": -2.18}, "PBEsol": {"guest_Hirshfeld_moment_muB": 0.0}, "RPBE": {"guest_Hirshfeld_moment_muB": 0.0}}, {"form": "in place of Si, 1.3 Å from the plane", "such_places_per_nm2": 0.73, "r²SCAN": {"site_without_the_guest": {"neighbours": "7 Ti at a mean 2.77 Å and 4 Si at a mean 2.69 Å", "Voronoi_volume_A3": 14.7}, "guest_off_that_site_A": 1.0, "guest_to_neighbours_A": {"Si": [2.38, 2.4, 2.43, 2.48, 2.66], "Ti": [2.61, 2.7, 2.99, 3.05, 3.2]}, "guest_Voronoi_volume_A3": 14.2, "largest_move_of_the_host_A": 1.41, "guest_Hirshfeld_moment_muB": 0.0, "segregation_energy_eV": -1.72}}, {"form": "in place of Si, 1.1 Å from the plane", "such_places_per_nm2": 0.73, "r²SCAN": {"site_without_the_guest": {"neighbours": "7 Ti at a mean 2.78 Å and 5 Si at a mean 2.77 Å", "Voronoi_volume_A3": 14.8}, "guest_off_that_site_A": 0.53, "guest_to_neighbours_A": {"Si": [2.35, 2.47, 2.51, 2.53, 2.62], "Ti": [2.73, 2.77, 2.82, 2.91, 2.91, 2.98]}, "guest_Voronoi_volume_A3": 13.9, "largest_move_of_the_host_A": 1.03, "guest_Hirshfeld_moment_muB": 0.0, "segregation_energy_eV": -1.71}}, {"form": "in place of Si, 1.2 Å from the plane (the roomiest site)", "such_places_per_nm2": 0.73, "r²SCAN": {"site_without_the_guest": {"neighbours": "7 Ti at a mean 2.76 Å, 4 Si at a mean 2.81 Å and 3 N at a mean 3.95 Å", "Voronoi_volume_A3": 15.2}, "guest_off_that_site_A": 1.07, "guest_to_neighbours_A": {"Si": [2.41, 2.45, 2.48, 2.63], "Ti": [2.62, 2.86, 2.88, 2.9, 3.0, 3.24]}, "guest_Voronoi_volume_A3": 15.8, "largest_move_of_the_host_A": 0.97, "guest_Bader_charge_e": -1.18, "guest_Hirshfeld_moment_muB": 0.0, "segregation_energy_eV": -1.6}}, {"form": "in place of Si, 1.3 Å from the plane", "such_places_per_nm2": 0.73, "r²SCAN": {"site_without_the_guest": {"neighbours": "5 Si at a mean 2.76 Å and 5 Ti at a mean 2.60 Å", "Voronoi_volume_A3": 14.2}, "guest_off_that_site_A": 1.12, "guest_to_neighbours_A": {"Si": [2.36, 2.46, 2.58], "Ti": [2.44, 2.53, 2.63, 2.83]}, "guest_Voronoi_volume_A3": 15.0, "largest_move_of_the_host_A": 0.5, "guest_Hirshfeld_moment_muB": 0.01, "segregation_energy_eV": -1.4}}, {"form": "in place of Si, 1.0 Å from the plane", "such_places_per_nm2": 0.73, "r²SCAN": {"site_without_the_guest": {"neighbours": "6 Ti at a mean 2.69 Å, 4 Si at a mean 2.69 Å and 3 N at a mean 3.90 Å", "Voronoi_volume_A3": 14.6}, "guest_off_that_site_A": 0.31, "guest_to_neighbours_A": {"Si": [2.48, 2.49, 2.52, 2.75], "Ti": [2.5, 2.61, 2.67, 2.81, 2.84, 2.98]}, "guest_Voronoi_volume_A3": 14.0, "largest_move_of_the_host_A": 0.52, "guest_Bader_charge_e": -1.33, "guest_Hirshfeld_moment_muB": 0.05, "segregation_energy_eV": -1.26}}, {"form": "in place of Si, 3.0 Å from the plane (the tightest site)", "such_places_per_nm2": 0.73, "r²SCAN": {"site_without_the_guest": {"neighbours": "5 Si at a mean 2.61 Å and 5 Ti at a mean 2.67 Å", "Voronoi_volume_A3": 13.6}, "guest_off_that_site_A": 0.67, "guest_to_neighbours_A": {"Si": [2.38, 2.45, 2.65, 2.77, 2.84, 2.98], "Ti": [2.42, 2.57, 2.73, 2.95]}, "guest_Voronoi_volume_A3": 14.0, "largest_move_of_the_host_A": 0.48, "guest_Bader_charge_e": -1.0, "guest_Hirshfeld_moment_muB": 0.0, "segregation_energy_eV": -0.52}}], "lowest_form": {"segregation_energy_eV": {"r²SCAN": -2.18, "PBEsol": -1.91, "RPBE": -1.99}, "agreement": "The methods agree on the sign. In r²SCAN, PBEsol and RPBE the interface binds the guest. They span 0.27 eV, or 12% of the largest."}, "cohesion": {"method": "The cell is parted between its two materials by 13 Å of vacuum, with a dipole correction, and relaxed. The change in the work of separation is the guest's energy on the faces less that in its lowest form at the interface (Rice and Wang's measure), so a positive one strengthens it and a negative one embrittles it. This is ideal brittle parting, with no plasticity, and it matters only as far as the guest gathers there. r²SCAN relaxed 11 of the potential's forms on the faces. The two materials stay joined at the cell's second interface.", "lab_check": "This sort missed its lab check, of the sign of a guest's effect on adhesion. With the guest in the lowest form that counted on either face, r²SCAN (in some cases r²SCAN+rVV10) had the right sign in 12 of 13 cases where it lowers a measured adhesion, and in 6 of 11 where it raises one (3 of 11 before we found values on oxides' faces unsound, and stopped counting them). With the guest kept on the wire's face those were 9 of 13 and 9 of 11. Most of the measurements are loose, and a bare face can be far more reactive than a real one.", "doubts": ["Some of these results are doubtful; see the notes after them."], "with_the_guest_on_the_face_of_the_wire": {"form": "in place of Si, in the outermost plane of the face of TiSi2", "r²SCAN": {"site_without_the_guest": {"neighbours": "4 Ti at a mean 2.71 Å and 4 Si at a mean 2.65 Å"}, "guest_to_neighbours_A": {"Ti": [2.49, 2.69, 2.71, 2.93], "Si": [2.49, 2.5, 2.52, 2.61]}, "largest_move_of_the_host_A": 0.36, "guest_Bader_charge_e": -0.88, "guest_Hirshfeld_moment_muB": 0.0, "change_in_work_function_eV": 0.07, "segregation_energy_eV": -2.06}, "PBEsol": {"guest_Hirshfeld_moment_muB": 0.0}, "RPBE": {"guest_Hirshfeld_moment_muB": 0.0}, "change_in_work_of_separation_eV_per_guest": {"r²SCAN": 0.12, "PBEsol": -0.04, "RPBE": -0.01}, "at_this_coverage": {"r²SCAN": {"J_m2": 0.01, "percent_of_the_clean_work": 0.4}}, "agreement": "In r²SCAN it raises the work of separation of the interface. In PBEsol and RPBE the value is within 0.05 eV of zero. They span 0.16 eV, or 133% of the largest."}, "with_the_guest_on_the_face_of_the_other_material": {"form": "1.8 Å beyond the outermost plane of the face of TiN, with one Si site left empty on the other face", "r²SCAN": {"site_without_the_guest": {"neighbours": "4 Si at a mean 2.75 Å and 4 Ti at a mean 2.68 Å"}, "guest_to_neighbours_A": {"Ti": [2.39, 2.39, 2.39]}, "largest_move_of_the_host_A": 0.26, "guest_Bader_charge_e": -1.2, "guest_Hirshfeld_moment_muB": 0.17, "change_in_work_function_eV": -0.18, "segregation_energy_eV": -0.53}, "PBEsol": {"guest_Hirshfeld_moment_muB": 0.06}, "RPBE": {"guest_Hirshfeld_moment_muB": 0.1}, "change_in_work_of_separation_eV_per_guest": {"r²SCAN": 1.66, "PBEsol": 1.61, "RPBE": 1.23}, "at_this_coverage": {"r²SCAN": {"J_m2": 0.19, "percent_of_the_clean_work": 4.9}}, "agreement": "The methods agree on the sign. In r²SCAN, PBEsol and RPBE it raises the work of this parting, which isn't the easiest. They span 0.43 eV, or 26% of the largest."}, "notes_on_the_results": {"doubts": ["In r²SCAN, PBEsol and RPBE, on the faces, the cell without the guest is magnetic, and the guest can change its moments.", "The clean TiSi2 parts more easily within itself, so this isn't where the joint would break, and its own atoms may also gain by staying on the other face."]}}, "structure": {"about": "The lowest form at the interface, relaxed in r²SCAN, in Å, from the guest outwards. The interface is normal to z.", "cell": [[11.873, 4.132, 0.0], [2.315, 12.397, 0.0], [-0.488, -0.307, 22.745]], "atoms": "Ru 0.00 0.00 0.00; Si 0.10 -2.28 0.45; Si 1.22 0.48 -2.04; Si -1.22 -0.84 -1.99; Si -1.24 2.10 0.52; Ti 2.60 -0.21 0.05; Ti -2.66 -0.37 0.12; Si 1.67 2.10 0.25; Ti 0.32 1.23 2.44; Ti -1.17 1.87 -2.00; Ti -1.31 -1.20 2.48; Ti 1.15 -2.25 -1.94; Ti 1.54 -1.39 2.48; Si 2.51 -2.78 0.28; Si -2.39 -3.04 0.02; N -1.19 0.48 3.66; Ti -2.58 1.41 2.55; N 1.67 0.28 3.66; Si 1.28 3.25 -2.02; Si -3.59 0.47 -2.04; Ti 3.17 1.03 2.51; Si -3.78 1.89 0.23; Ti 0.19 4.22 0.08; Si 3.56 -0.88 -2.13; N 0.06 -2.10 3.72; Si -1.22 0.47 -4.11; Si 1.20 -0.89 -4.11; Si -1.24 -3.72 -2.00; Ti 3.56 1.84 -1.99; Ti -0.04 -3.76 2.58; Ti -0.98 3.82 2.50; N 0.41 2.89 3.66; Ti 1.18 1.86 -4.15; Ti -3.60 -2.25 -2.03; Ti 1.91 3.63 2.45; Ti -0.21 -4.81 0.11; Ti -1.19 -2.28 -4.10; Ti 0.17 -0.44 4.90; Si 4.65 1.66 0.39; Ti -4.20 -0.91 2.54; N -2.82 -1.92 3.65; Si 4.70 -1.71 -0.14; Si -1.27 4.57 -1.96; Si -4.71 -2.04 0.38; Si -3.53 3.27 -1.99; N 2.94 -2.34 3.65; Ti 4.39 -1.63 2.34; Ti -2.95 -3.61 2.40; N -2.47 3.09 3.67; Si -1.16 3.26 -4.15; Si 3.46 -3.63 -2.08; Ti -1.10 2.15 4.90; Si 3.54 0.49 -4.20; Ti 2.82 -4.05 2.47; Si 1.25 -5.01 -1.96; Ti 1.80 1.95 4.88; Si -3.55 -0.88 -4.18; N -4.11 0.74 3.69; N 3.29 2.69 3.65; Ti -2.70 -0.24 4.90; Si 1.15 -3.68 -4.10; Si 2.73 4.95 0.30; Ti -3.59 1.86 -4.13; Ti 3.07 -0.67 4.86; N 4.56 0.05 3.62; Ti -1.45 -2.84 4.91; Ti 3.57 -2.28 -4.19; Ti 1.45 -3.05 4.91; N -1.56 -4.51 3.67; Ti -3.81 4.04 2.47; Si 3.62 4.55 -1.95; N 1.34 -4.72 3.69; Si -2.78 -5.56 0.36; Ti 0.00 -0.20 -6.24; N 0.29 1.22 6.16; Si 1.13 4.60 -4.14; Ti 1.17 5.96 -1.94; Si 3.60 3.25 -4.15; Ti 4.80 3.39 2.51; N -1.32 -1.18 6.18; Si -3.57 -5.02 -2.00; N 1.56 -1.40 6.17; Si -3.59 -3.66 -4.14; Si -1.12 -5.05 -4.14; Ti 0.53 4.56 4.88; Ti -3.97 2.38 4.90; Ti -5.02 -4.49 0.01; N 2.05 5.27 3.69; Si -2.34 1.22 -6.26; Si -0.06 2.54 -6.31; N -2.59 1.43 6.17; Si 2.42 1.22 -6.31; Si 2.34 -1.57 -6.27; Ti -1.61 -6.20 2.51; Si -2.39 -1.62 -6.25; Ti 5.44 4.24 0.03; Si 0.04 -2.96 -6.24; Ti 4.67 1.73 4.89; N -5.70 -1.67 3.68; N 3.17 0.99 6.15; Ti -4.32 -2.62 4.90; Si 5.93 3.25 -2.17; Ti -5.81 -3.32 2.48; N -4.44 -4.28 3.66; Ti -2.36 4.77 4.89; N -0.05 -3.78 6.18; Ti 4.33 -3.26 4.86; N -0.97 3.83 6.15; Si -5.97 -3.65 -2.13; Ti -0.16 -5.45 4.90; Ti 3.40 4.34 4.89; N 1.91 3.61 6.15; Ti 3.55 6.01 2.48; Ti -5.58 0.00 4.90; Ti 5.93 1.87 -4.22; N -4.21 -0.96 6.18; Ti -1.21 0.48 7.46; Ti 1.67 0.26 7.41; N -2.95 -3.56 6.17; N 4.44 -1.61 6.15; Ti 0.04 -2.12 7.47; Ti -3.05 -5.23 4.88; Ti 2.35 3.93 -6.31; Ti -2.40 3.92 -6.30; Ti -4.49 -5.94 2.46; N 2.84 -4.00 6.17; Ti -4.75 -0.21 -6.31; Ti 4.76 -0.19 -6.30; N 4.92 5.07 3.67; Ti 2.38 -4.34 -6.24; Ti 0.41 2.89 7.42; Ti -2.36 -4.37 -6.26; Ti 3.54 5.98 -4.12; Ti -2.82 -1.89 7.48; Si 4.67 6.77 0.29; Si 0.01 5.30 -6.32; Si -4.82 2.50 -6.26; Si 4.69 2.56 -6.34; N -3.86 4.06 6.16; Ti 2.95 -2.33 7.45; Si -4.69 -2.96 -6.29; N -3.16 -6.89 3.66; Ti -3.55 -6.43 -4.14; Ti -2.48 3.11 7.44; Si 4.80 -2.94 -6.28; Si 0.06 1.14 -8.40; Si 0.02 -1.60 -8.34; Si -0.02 -5.75 -6.28; N 4.79 3.40 6.16; Ti -4.09 0.72 7.44; Ti 3.29 2.68 7.42; Si 5.90 4.63 -4.19; N 0.16 -0.43 8.67; Ti -2.39 -0.19 -8.35; Ti 5.94 6.03 -1.99; Ti 4.56 0.06 7.42; Si -4.88 -7.25 0.27; Ti 2.40 -0.20 -8.46; Si -5.91 -5.02 -4.19; Ti -1.57 -4.50 7.43; N -1.68 -6.17 6.15; Ti 1.33 -4.72 7.46; N -1.10 2.15 8.64; Ti -5.90 -6.45 -2.10; Ti 6.41 5.83 2.42; N 1.78 1.94 8.62; N -5.82 -3.35 6.15; N -2.71 -0.26 8.72; Si 2.33 2.54 -8.48; Si -2.30 -2.96 -8.35; Si 2.39 -2.94 -8.34; Si -2.43 2.54 -8.46; N 3.06 -0.68 8.62; Ti -5.95 -5.02 4.85; N -1.46 -2.83 8.71; N 3.54 6.01 6.17; N 1.45 -3.05 8.68; Ti 2.03 5.29 7.41; Ti -0.05 3.93 -8.53; Ti 0.02 -4.34 -8.44; Si 4.75 5.31 -6.31; Ti -5.72 -1.68 7.44; Ti -4.44 -4.30 7.45; N -6.05 -6.67 3.60; N -4.56 -5.95 6.15; Ti 5.02 6.73 4.90; Si -4.71 1.17 -8.45; Si -4.75 -5.74 -6.28; Si 4.71 -1.60 -8.39; N 0.53 4.56 8.61; Si -4.75 -1.63 -8.43; Si 4.83 1.19 -8.47; N -3.97 2.40 8.65; Ti 0.30 1.27 9.87; N 4.67 1.74 8.65; Ti 1.55 -1.36 9.81; N -4.32 -2.63 8.66; Ti -1.28 -1.17 9.97; N -2.32 4.75 8.64; N -0.15 -5.45 8.64; N 3.38 4.35 8.62; N 4.32 -3.26 8.71; Ti 3.16 0.98 9.71; Ti -2.63 1.42 9.82; Ti 4.91 5.07 7.46; Si 2.39 5.33 -8.47; N -5.61 -0.01 8.68; Si 5.95 7.38 -4.15; Si -1.10 -0.81 -10.32; Si -2.42 -5.73 -8.45; Ti 4.77 3.93 -8.53; Ti -0.06 -3.80 9.83; Ti -4.73 -4.35 -8.38; Ti -0.90 3.79 9.83; N 6.53 7.46 3.66; N -3.09 -5.24 8.66; Ti -3.18 -6.89 7.42; N 6.41 5.80 6.18; Ti 1.90 3.61 9.85; Ti 6.90 8.16 0.03; Si -5.96 -7.84 -4.19; Ti -1.07 1.86 -10.50; Si 1.26 0.38 -10.70; Ti 1.21 -2.26 -10.48; Ti -4.28 -0.98 9.87; Ti -2.96 -3.62 9.87; Ti 4.46 -1.56 9.87; Ti 2.80 -4.00 9.97; Ti -3.39 -2.20 -10.46; Si -3.43 0.60 -10.68; Si 1.20 3.19 -10.73; Si 3.55 -0.86 -10.71; Ti -3.80 4.07 9.86; Ti 3.63 1.99 -10.55; Si -1.10 -3.76 -10.72; Ti 4.69 3.43 9.84; Si 3.54 -3.70 -10.31; Ti -1.67 -6.15 9.71; N -5.92 -4.99 8.70; Ti -6.05 -6.67 7.45; Si 4.66 6.71 -8.38; Si -3.77 3.19 -10.67; Si -1.49 4.69 -10.71; Si 1.24 -4.89 -10.70; Ti -5.83 -3.27 9.89; Si -4.70 -7.06 -8.43; Ti 3.51 5.96 9.88; N 5.03 6.74 8.70; Ti 1.10 5.88 -10.54; Si -3.52 -4.84 -10.57; Si 3.51 4.68 -10.69; Ti 6.53 7.47 7.47; Ti -4.55 -6.05 9.90; Si -5.97 -3.81 -10.57; Si 6.25 3.10 -10.72; Ti 6.44 5.79 9.86; Ti 5.81 5.98 -10.46; Ti 7.12 8.03 -8.35; Ti -6.01 -6.45 -10.48"}, "notes_on_the_results": {"doubts": ["A form that counts at the interface moves three or more of the host's atoms by over 0.6 Å in this narrow cell, so its energy may depend on the coverage. ", "In r²SCAN, PBEsol and RPBE, at the interface, the cell without the guest is magnetic, which may be an artefact."]}, "run_times": ["relaxations with the learned potential PET-MAD, which propose the guest's sites, 3 runs (96 to 259 atoms): 95 to 1,317 s each on 16 vCPUs (AMD EPYC).", "r²SCAN relaxation, 2 runs (96 atoms): 71 to 277 s each on 8 vCPUs (AMD EPYC, Intel Xeon).", "r²SCAN single point, with a search for lower electronic states, in the DFT code, 2 runs (96 atoms): 318 to 545 s each on 8 vCPUs (AMD EPYC, AMD EPYC 9755).", "PBEsol stresses of the perfect crystal, for its lattice, in the DFT code (6 atoms): 76 s on 16 vCPUs (AMD EPYC).", "PBEsol single point, with a search for lower electronic states, in the DFT code, 2 runs (96 atoms): 182 to 226 s each on 8 vCPUs (AMD EPYC).", "RPBE stresses of the perfect crystal, for its lattice, in the DFT code (6 atoms): 59 s on 16 vCPUs (AMD EPYC).", "RPBE single point, with a search for lower electronic states, in the DFT code, 2 runs (96 atoms): 148 to 181 s each on 8 vCPUs (AMD EPYC).", "r²SCAN relaxation, 2 runs (259 atoms): 18 to 73 s each on one H200.", "r²SCAN relaxation, 16 runs (259 atoms): 415 to 1,951 s each on 16 vCPUs (AMD EPYC, AMD EPYC 9755, Intel Xeon, Intel Xeon 6975P-C, Intel Xeon Platinum 8375C).", "r²SCAN single point, with a search for lower electronic states, in the DFT code, 2 runs (259 atoms): 107 to 141 s each on one H200.", "r²SCAN single point, with a search for lower electronic states, in the DFT code, 11 runs (259 atoms): 98 to 211 s each on one H100.", "PBEsol single point, with a search for lower electronic states, in the DFT code, 4 runs (259 atoms): 127 to 214 s each on one H100.", "PBEsol single point, with a search for lower electronic states, in the DFT code, 2 runs (259 atoms): 117 to 216 s each on one H200.", "RPBE single point, with a search for lower electronic states, in the DFT code, 4 runs (259 atoms): 67 to 90 s each on one H100.", "RPBE single point, with a search for lower electronic states, in the DFT code, 2 runs (259 atoms): 80 to 159 s each on one H200.", "r²SCAN relaxation, 16 runs (259 atoms): 74 to 192 s each on one H100."]}